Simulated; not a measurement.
{"formula": "Cd3(BO3)2", "space_group": "Pnnm", "property": "elastic stiffness", "method": {"name": "r²SCAN, from the stresses under strains of about 1% with the atoms relaxed, at 0 K", "program": "dft", "known_error": "In our tests of r²SCAN on semiconductors and insulators without moments, the bulk modulus was typically 6% from the measured one (167 crystals), and the shear modulus 4%, mostly too high (57)."}, "notes": ["The constants are the independent ones, in Voigt's notation, with x along a and y in the plane of a and b.", "The first three moduli are a polycrystal's, as Hill's means of Reuss's and Voigt's bounds, and they give the sound speeds and the Debye temperature. The hydrostatic bulk modulus is a single crystal's, in the limit of zero pressure. The minimum conductivity is Cahill's estimate of what vibrations alone would carry in the same solid fully disordered, at high temperature, and isn't the crystal's.", "An elastically stable crystal can still have unstable vibrations.", "The remaining notes are on the crystal's structure and ground state.", "The gap of an oxide of Zn, Cd, In or tetravalent Sn in r²SCAN is often half the real one."], "structure": {"cell": {"a": 4.789, "b": 5.994, "c": 9.033}, "sites": [["Cd", "2a", 0, 0, 0], ["Cd", "4f", 0, 0.5, 0.1886], ["B", "4g", 0.4655, 0.2594, 0], ["O", "4g", 0.2576, 0.6803, 0], ["O", "8h", 0.1793, 0.7179, 0.3692]], "relaxed_in": "r²SCAN", "starting_structure": "a measured one from the Crystallography Open Database"}, "values": {"bulk_modulus_GPa": 128, "shear_modulus_GPa": 41.9, "young_modulus_GPa": 113, "poisson_ratio": 0.35, "elastically_stable": true, "elastic_constants_GPa": {"C11": 216, "C12": 102, "C13": 98.5, "C22": 181, "C23": 78.2, "C33": 202, "C44": 24.8, "C55": 46.4, "C66": 40.7}, "density_g_per_cm3": 5.83, "hydrostatic_bulk_modulus_GPa": 127, "bulk_modulus_bounds_GPa": [127, 129], "shear_modulus_bounds_GPa": [40.1, 43.7], "universal_anisotropy_index": 0.46, "bulk_over_shear_modulus": 3.04, "young_moduli_along_x_y_z_GPa": [141, 126, 149], "linear_compressibilities_along_x_y_z_per_TPa": [1.78, 3.31, 2.8], "longitudinal_sound_speed_km_per_s": 5.61, "transverse_sound_speed_km_per_s": 2.68, "mean_sound_speed_km_per_s": 3.02, "debye_temperature_K": 395, "minimum_lattice_thermal_conductivity_W_per_m_K": 1.2}, "ground_state": {"method": "r²SCAN", "program": "dft", "energy_above_hull_meV_per_atom": 0, "magnetic_order": "none"}, "run_times": {"this_property": ["r²SCAN relaxation in a fixed cell for the elastic constants, 7 runs (22 atoms, 90 k-points): from 10 s (3 steps) to 21 s (5 steps) on 16 vCPUs (AMD EPYC), summing to 1.9 min."]}}